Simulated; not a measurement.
{"formula": "Ca2Ti6O11N2", "space_group": "Cm", "property": "electric field gradients and quadrupole couplings", "method": {"name": "r²SCAN", "program": "dft", "known_error": "In our tests on 74 crystals, 83 quadrupole couplings of various elements lay typically 10% from the measured ones, and within 25% four times in five, though small ones can be far off."}, "notes": ["The gradients are for atoms at rest. Vzz is the tensor's principal value of largest size. A coupling is the size of eQVzz/h, for the isotope's tabulated quadrupole moment Q (Stone, IAEA, INDC(NDS)-0833, 2021). A site's number counts its element's sites in the structure's order.", "The remaining notes are on the crystal's structure and ground state.", "The gap in r²SCAN is typically 20 to 30% too narrow, by our tests."], "caution": "Some of these results are doubtful; see the notes after them.", "values": {"sites": {"Ca1": {"Vzz_1e21_V_per_m2": 4.25, "asymmetry": 0.63, "isotope": "43Ca", "quadrupole_coupling_size_MHz": 4.19, "highest_NQR_line_MHz": 0.861}, "Ca2": {"Vzz_1e21_V_per_m2": -4.05, "asymmetry": 0.81, "isotope": "43Ca", "quadrupole_coupling_size_MHz": 4.0, "highest_NQR_line_MHz": 0.796}, "Ti1": {"Vzz_1e21_V_per_m2": -1.18, "asymmetry": 0.12, "isotope": "49Ti", "quadrupole_coupling_size_MHz": 7.08, "highest_NQR_line_MHz": 1.51}, "Ti2": {"Vzz_1e21_V_per_m2": -4.02, "asymmetry": 0.44, "isotope": "49Ti", "quadrupole_coupling_size_MHz": 24.0, "highest_NQR_line_MHz": 5.04}, "Ti3": {"Vzz_1e21_V_per_m2": 8.23, "asymmetry": 0.66, "isotope": "49Ti", "quadrupole_coupling_size_MHz": 49.1, "highest_NQR_line_MHz": 10.0}, "Ti4": {"Vzz_1e21_V_per_m2": 4.96, "asymmetry": 0.17, "isotope": "49Ti", "quadrupole_coupling_size_MHz": 29.6, "highest_NQR_line_MHz": 6.33}, "Ti5": {"Vzz_1e21_V_per_m2": -4.44, "asymmetry": 0.6, "isotope": "49Ti", "quadrupole_coupling_size_MHz": 26.5, "highest_NQR_line_MHz": 5.46}, "Ti6": {"Vzz_1e21_V_per_m2": -7.22, "asymmetry": 0.64, "isotope": "49Ti", "quadrupole_coupling_size_MHz": 43.1, "highest_NQR_line_MHz": 8.84}, "O1": {"Vzz_1e21_V_per_m2": -2.21, "asymmetry": 0.44, "isotope": "17O", "quadrupole_coupling_size_MHz": 1.37, "highest_NQR_line_MHz": 0.396}, "O2": {"Vzz_1e21_V_per_m2": 2.38, "asymmetry": 0.35, "isotope": "17O", "quadrupole_coupling_size_MHz": 1.47, "highest_NQR_line_MHz": 0.432}, "O3": {"Vzz_1e21_V_per_m2": -1.31, "asymmetry": 0.56, "isotope": "17O", "quadrupole_coupling_size_MHz": 0.81, "highest_NQR_line_MHz": 0.23}, "O4": {"Vzz_1e21_V_per_m2": 1.41, "asymmetry": 0.84, "isotope": "17O", "quadrupole_coupling_size_MHz": 0.87, "highest_NQR_line_MHz": 0.236}, "O5": {"Vzz_1e21_V_per_m2": -1.21, "asymmetry": 0.56, "isotope": "17O", "quadrupole_coupling_size_MHz": 0.75, "highest_NQR_line_MHz": 0.213}, "O6": {"Vzz_1e21_V_per_m2": -3.69, "asymmetry": 0.06, "isotope": "17O", "quadrupole_coupling_size_MHz": 2.28, "highest_NQR_line_MHz": 0.684}, "O7": {"Vzz_1e21_V_per_m2": -1.76, "asymmetry": 0.07, "isotope": "17O", "quadrupole_coupling_size_MHz": 1.09, "highest_NQR_line_MHz": 0.326}, "O8": {"Vzz_1e21_V_per_m2": -1.22, "asymmetry": 0.37, "isotope": "17O", "quadrupole_coupling_size_MHz": 0.755, "highest_NQR_line_MHz": 0.221}, "O9": {"Vzz_1e21_V_per_m2": -1.46, "asymmetry": 0.84, "isotope": "17O", "quadrupole_coupling_size_MHz": 0.902, "highest_NQR_line_MHz": 0.245}, "O10": {"Vzz_1e21_V_per_m2": 1.32, "asymmetry": 0.84, "isotope": "17O", "quadrupole_coupling_size_MHz": 0.816, "highest_NQR_line_MHz": 0.221}, "O11": {"Vzz_1e21_V_per_m2": 1.39, "asymmetry": 0.39, "isotope": "17O", "quadrupole_coupling_size_MHz": 0.859, "highest_NQR_line_MHz": 0.25}, "N1": {"Vzz_1e21_V_per_m2": -1.32, "asymmetry": 0.82, "Vzz_axis": "along b (towards a neighbouring Ti)", "isotope": "14N", "quadrupole_coupling_size_MHz": 0.654, "highest_NQR_line_MHz": 0.625}, "N2": {"Vzz_1e21_V_per_m2": 1.35, "asymmetry": 0.11, "Vzz_axis": "at 78° to its shortest bond (to Ti)", "isotope": "14N", "quadrupole_coupling_size_MHz": 0.666, "highest_NQR_line_MHz": 0.517}}}, "structure": {"cell": {"a": 14.661, "b": 3.775, "c": 9.388, "beta": 100.9}, "sites": [["Ca", "2a", 0, 0, 0], ["Ca", "2a", 0.0892, 0, 0.5492], ["Ti", "2a", 0.3126, 0, 0.0706], ["Ti", "2a", 0.3659, 0, 0.4014], ["Ti", "2a", 0.4115, 0, 0.7241], ["Ti", "2a", 0.66, 0, 0.8961], ["Ti", "2a", 0.6923, 0, 0.2547], ["Ti", "2a", 0.7743, 0, 0.5946], ["O", "2a", 0.1782, 0, 0.9318], ["O", "2a", 0.232, 0, 0.2485], ["O", "2a", 0.3848, 0, 0.939], ["O", "2a", 0.4098, 0, 0.2272], ["O", "2a", 0.4727, 0, 0.5437], ["O", "2a", 0.5361, 0, 0.8368], ["O", "2a", 0.5957, 0, 0.1082], ["O", "2a", 0.6475, 0, 0.4215], ["O", "2a", 0.6784, 0, 0.7071], ["O", "2a", 0.7762, 0, 0.0663], ["O", "2a", 0.8329, 0, 0.3979], ["N", "2a", 0.2917, 0, 0.5701], ["N", "2a", 0.8865, 0, 0.7345]], "relaxed_in": "r²SCAN", "starting_structure": "a calculated one from the Alexandria database"}, "ground_state": {"method": "r²SCAN", "program": "dft", "energy_above_hull_meV_per_atom": 69, "magnetic_order": "none"}, "notes_on_the_results": {"notes": ["By Löwdin's projections, N1's p orbital along the axis of Vzz holds 1.40 electrons, and the two across it 1.42 each on average; N2's p orbital along the axis of Vzz holds 1.38 electrons, and the two across it 1.39 each on average. These counts move charge from anions to cations, so they compare only between sites with like neighbours, and to about 0.03 electron. In our tests an imbalance of under 0.2 electron followed the gradient poorly.", "Where the asymmetry is near 1, Vzz's sign and axis say little.", "The remaining notes are on the crystal's structure and ground state.", "Learned potentials relaxed some other structures of this formula and put them higher, and DFT didn't calculate them, so one may still be lower."]}, "run_times": {"this_property": ["r²SCAN single point with electric field gradients (21 atoms, 144 k-points): 14 s on 16 vCPUs (AMD EPYC).", "r²SCAN single point (21 atoms, 144 k-points): 20 s on 16 vCPUs (AMD EPYC).", "Together these used 9.1 vCPU-minutes."]}}